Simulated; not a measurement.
{"formula": "ScPtAs", "space_group": "P-62m", "property": "band gap", "method": {"name": "HSE06, without phonons or spin–orbit coupling, but for the values that name the coupling", "program": "dft", "known_error": "In our tests HSE06 closed several narrow gaps, of up to 0.3 eV, and an optical one of 0.75 eV. A zero can also be false where the real crystal has a lower symmetry."}, "caution": "The crystal's structure or ground state is in some doubt; see the notes after the results.", "structure": {"cell": {"a": 6.82, "c": 3.852}, "sites": [["Sc", "3f", 0.4021, 0, 0], ["Pt", "3g", 0.7257, 0, 0.5], ["As", "1a", 0, 0, 0], ["As", "2d", "1/3", "2/3", 0.5]], "relaxed_in": "r²SCAN", "starting_structure": "a calculated one from the Alexandria database"}, "values": {"band_gap_eV": 0.0, "band_gap_with_spin_orbit_eV": 0.0}, "ground_state": {"method": "r²SCAN", "program": "dft", "energy_above_hull_meV_per_atom": 89, "band_gap_eV": 0.0, "band_gap_with_spin_orbit_eV": 0.0, "magnetic_order": "none"}, "notes_on_the_results": {"notes": ["The valence and conduction bands overlap, by at least 0.06 eV.", "When HSE06 is made self-consistent with spin–orbit coupling, any gap is still under 0.05 eV.", "The remaining notes are on the crystal's structure and ground state.", "Another structure of this formula, one built by analogy with a form of ScPtSb, in space group F-43m, lies 73 meV per atom below the crystal.", "The ground state's bands, in r²SCAN, touch or overlap only slightly, and that functional can close a real gap."]}, "run_times": {"this_property": ["HSE06 single point with band energies (9 atoms, 112 k-points, bands at 6 k-points): 28 s on 16 vCPUs (AMD EPYC).", "HSE06+SOC single point with band energies (9 atoms, 112 k-points, bands at 3 k-points): 8.5 min on 32 vCPUs (Intel Xeon).", "Together these used 4.6 vCPU-hours."]}}